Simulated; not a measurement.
{"formula": "AgMg2AlTe4", "space_group": "I-42m", "property": "dielectric response", "method": {"name": "r²SCAN perturbation theory for the field, and r²SCAN+rVV10 finite displacements for the vibrations, at 0 K", "program": "dft", "known_error": "In our tests against measurements, in r²SCAN, electronic permittivities over 5, in transition metals' compounds, were typically 16% too high (12 crystals), and static ones under 20 in those compounds were 13% off (10, mostly measured at room temperature)."}, "notes": ["The indices and the reflectance, at normal incidence, hold well below the gap and above the vibrations, and the polarisability is by Clausius and Mossotti's relation. A single permittivity is a mean over directions, and the single index and the reflectance follow from the mean electronic permittivity. The principal indices are listed lowest first, and the birefringence is their spread.", "Tensors have x along a and y in the plane of a and b, and a Born tensor is that of the atom at its site's listed position, with a row for each direction of the field.", "The listed frequencies are harmonic, at Γ and transverse, with each degenerate set given once. Stability away from Γ wasn't calculated.", "The static permittivity is for a cell that keeps its shape, so it leaves out any part from a piezoelectric strain.", "The values leave out spin–orbit coupling.", "The remaining notes are on the crystal's structure and ground state.", "r²SCAN+rVV10 puts Cu's and Ag's filled d levels too high, so such a compound's gap is typically 0.6 to 1.1 eV too narrow, and can close.", "With spin–orbit coupling a gap in r²SCAN+rVV10 is usually too narrow, so it needn't be nearer the real one than the gap without."], "structure": {"cell": {"a": 6.401, "c": 12.419}, "sites": [["Ag", "2a", 0, 0, 0], ["Mg", "4d", 0, 0.5, 0.25], ["Al", "2b", 0, 0, 0.5], ["Te", "8i", 0.2379, 0.2379, 0.3795]], "relaxed_in": "r²SCAN+rVV10", "starting_structure": "a calculated one from the Alexandria database"}, "values": {"static_permittivity": 8.09, "electronic_permittivity": 6.07, "ionic_permittivity": 2.02, "refractive_index": 2.46, "principal_refractive_indices": [2.43, 2.479, 2.479], "birefringence": 0.05, "reflectance_below_the_gap": 0.178, "electronic_polarisability_Å3_per_formula_unit": 38.1, "static_permittivity_tensor": [[8.13, 0, 0], [0, 8.13, 0], [0, 0, 8.0]], "electronic_permittivity_tensor": [[6.15, 0, 0], [0, 6.15, 0], [0, 0, 5.9]], "born_charges_e": [{"site": "Ag", "mean": 1.05, "tensor": [[1.17, 0, 0], [0, 1.17, 0], [0, 0, 0.8]]}, {"site": "Mg", "mean": 1.95, "tensor": [[1.87, 0.14, 0], [-0.14, 1.87, 0], [0, 0, 2.11]]}, {"site": "Al", "mean": 2.39, "tensor": [[2.46, 0, 0], [0, 2.46, 0], [0, 0, 2.25]]}, {"site": "Te", "mean": -1.83, "tensor": [[-1.84, -0.06, 0.34], [-0.06, -1.84, 0.34], [0.23, 0.23, -1.82]]}], "infrared_active_frequencies_cm-1": [38, 53, 80, 120, 125, 245, 253, 257, 307, 311], "permittivity_that_each_adds": [0.0, 0.0, 0.03, 0.22, 0.08, 0.47, 0.19, 0.58, 0.41, 0.03], "other_optical_frequencies_cm-1": [72, 117, 118, 142, 241], "highest_polar_longitudinal_frequency_cm-1": 326}, "ground_state": {"method": "r²SCAN+rVV10", "program": "dft", "energy_above_hull_meV_per_atom": 6, "magnetic_order": "none"}, "notes_on_the_results": {"notes": ["Of the 2.02 that the ions add to the mean permittivity, 0.58 comes from the vibration at 257 cm⁻¹ (kinetic energy 79% Mg and 13% Te), 0.47 from that at 245 cm⁻¹ (81% Mg and 18% Te) and 0.41 from that at 307 cm⁻¹ (86% Al). The lowest vibration that adds 0.1 or more is at 120 cm⁻¹ (49% Ag and 49% Te), and adds 0.22. The polar vibrations' mean frequency, weighted by what each adds and taken over inverse squares, is 210 cm⁻¹. That leaves out those under 120 cm⁻¹, which together add only 0.03.", "The lowest optical vibration's kinetic energy is 58% Te and 34% Ag, and the highest one's 81% Al and 13% Mg."]}, "run_times": {"this_property": ["r²SCAN+rVV10 finite-difference Γ-point phonons with their ground state (8 atoms, 75 k-points): 2.0 min on 16 vCPUs (AMD EPYC).", "r²SCAN DFPT permittivity and Born charges with their ground state (8 atoms, 75 k-points, 144-point k-mesh for the field's response in a reduced basis): 3.1 min on 16 vCPUs (Intel Xeon).", "Together these used 82 vCPU-minutes."]}}